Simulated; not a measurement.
{"formula": "La4AgAu3", "space_group": "Pmm2", "property": "Mössbauer parameters", "of": {"nucleus": "197Au"}, "method": {"name": "r²SCAN", "program": "dft", "known_error": "Those of linear gold(I) were 11 to 38% too small, and those of square-planar gold(III) up to 1.9 mm/s off, most of all where the measured one is near zero."}, "notes": ["Spin–orbit coupling is left out, which can move the gradients at and beside Au. In our tests it moved some heavy elements' by next to nothing, and Bi's in Bi₂Se₃ by over half.", "The line was fitted to shifts from −1.47 to +2.45 mm/s, so one outside that range may be further off."], "structure": {"cell": {"a": 4, "b": 4.832, "c": 11.572}, "sites": [["La", "1a", 0, 0, 0], ["La", "1b", 0, 0.5, 0.2663], ["La", "1c", 0.5, 0, 0.493], ["La", "1d", 0.5, 0.5, 0.7676], ["Ag", "1a", 0, 0, 0.7126], ["Au", "1b", 0, 0.5, 0.5482], ["Au", "1c", 0.5, 0, 0.219], ["Au", "1d", 0.5, 0.5, 0.0451]], "relaxed_in": "r²SCAN", "starting_structure": "a calculated one from the Alexandria database"}, "values": {"sites": {"Au1": {"isomer_shift_mm_per_s": null, "quadrupole_splitting_mm_per_s": 2.21, "Vzz_1e21_V_per_m2": 20.6, "asymmetry": 0.23, "Vzz_axis": "along a"}, "Au2": {"isomer_shift_mm_per_s": null, "quadrupole_splitting_mm_per_s": 1.84, "Vzz_1e21_V_per_m2": 17.0, "asymmetry": 0.36, "Vzz_axis": "along a"}, "Au3": {"isomer_shift_mm_per_s": null, "quadrupole_splitting_mm_per_s": 1.95, "Vzz_1e21_V_per_m2": 17.9, "asymmetry": 0.37, "Vzz_axis": "along a"}}}, "ground_state": {"method": "r²SCAN", "program": "dft", "energy_above_hull_meV_per_atom": 2, "magnetic_order": "none"}, "notes_on_the_results": {"notes": ["The parameters are for atoms at rest. Velocities are for the γ ray of 77.3 keV. The splitting has the sign of eQVzz, for the ground level's tabulated quadrupole moment Q of +547 mb (Stone, IAEA, INDC(NDS)-0833, 2021). A site's number counts its element's sites in the structure's order.", "At Au1 the isomer shift comes out as +6.92 mm/s.", "At Au2 the isomer shift comes out as +7.13 mm/s.", "At Au3 the isomer shift comes out as +7.08 mm/s.", "By Löwdin's projections in the DFT code, Au1's d orbitals hold 9.57 electrons, and dxy + dx²−y² − (dxz + dyz)/2 − dz² is −0.02, with z along the axis of Vzz; Au2's d orbitals hold 9.56 electrons, and dxy + dx²−y² − (dxz + dyz)/2 − dz² is −0.02, with z along the axis of Vzz; Au3's d orbitals hold 9.56 electrons, and dxy + dx²−y² − (dxz + dyz)/2 − dz² is −0.01, with z along the axis of Vzz. These counts move charge from anions to cations, so they compare only between sites with like neighbours, and to about 0.03 electron. A positive imbalance makes Vzz more positive, but uneven p orbitals, which aren't counted, often outweigh it.", "The isomer shift is against a source in Pt, from the density at the nucleus by a straight line that is fitted to the measured shifts of 12 sites. It misses those by nearly a fifth of their range, so the shift isn't given as a value."]}, "run_times": {"this_property": ["r²SCAN single point with electric field gradients (8 atoms, 1,680 k-points): 39 s on 16 vCPUs (Intel Xeon).", "r²SCAN single point with electric field gradients on a coarser k-mesh as a check (8 atoms, 880 k-points): 55 s on 4 vCPUs (Intel Xeon).", "r²SCAN single point (8 atoms, 378 k-points): 71 s on 4 vCPUs (AMD EPYC).", "Together these used 19 vCPU-minutes."]}}